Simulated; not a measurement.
{"formula": "Mn8N", "space_group": "P4_2/mnm", "property": "altermagnetism and spin splitting", "method": {"name": "r²SCAN", "program": "The DFT code and BoltzTraP2 26.3.1", "known_error": "Its classing of a given order agreed with a second analysis for all 137 antiferromagnets in our tests, and r²SCAN overstated the largest splitting by 40% in the one metal that we set against photoemission (Yang et al., arXiv:2405.12575)."}, "notes": ["These values belong to the calculated collinear order, which may well not be the real one, and another order would have others.", "The remaining notes are on the crystal's structure and ground state.", "r²SCAN can give a metal moments that are too large, or that the real one lacks, and can choose the wrong order.", "r²SCAN's large moments on Mn made several metals' volumes over 5% too large in our tests."], "values": {"is_altermagnet": true, "largest_spin_moment_within_a_sphere_μB": 3.76, "wave_type": "d", "mean_splitting_in_the_top_1_eV_of_filled_states_eV": 0.058, "mean_splitting_in_the_bottom_1_eV_of_empty_states_eV": 0.031, "largest_splitting_in_those_filled_states_eV": 0.493, "largest_spin_polarisation_of_a_current_percent": 7, "is_clearly_below_other_sorts_of_order": null, "best_other_order_less_best_altermagnet_meV_per_magnetic_atom": 42}, "structure": {"cell": {"a": 8.969, "c": 3.046}, "sites": [["Mn", "4f", 0.151, 0.151, 0], ["Mn", "4f", 0.3838, 0.3838, 0], ["Mn", "8i", 0.1165, 0.6266, 0], ["N", "2a", 0, 0, 0]], "relaxed_in": "r²SCAN", "starting_structure": "a guess, made by putting other elements into another crystal's structure, and relaxing or resizing it with learned potentials"}, "ground_state": {"method": "r²SCAN", "program": "dft", "energy_above_hull_meV_per_atom": 16, "magnetic_order": "antiferromagnetic"}, "notes_on_the_results": {"notes": ["In the calculated order, spins are opposed in all of the Mn1–Mn3 pairs at 2.59 Å and in all of the Mn3–Mn3 pairs at 2.66 Å. An element's sites are numbered as they come in the structure. The real crystal's pattern can be another.", "It is an altermagnet, of d-wave type. No translation or inversion takes one spin's atoms to the other's, but a fourfold screw rotation does. So the two spins' bands are split, with a sign that changes across two surfaces through Γ. Of the orders that were searched, the best that isn't an altermagnet lies 42 meV per Mn higher. That compares the best order of each sort on the structure and k-points of the search's rougher runs, and so leaves out what each gains by relaxing. An order that alternates from cell to cell is no altermagnet. For each of the 5 distinct ways to double the cell, the one that is most like this order was also run, with no atom moved from this order's own relaxed structure. The lowest of those, which alternates across the (110) planes, lies 45 meV per Mn higher. The energy that is given for the best other order counts the lowest of the doubled cells too.", "The splittings leave out spin–orbit coupling, and are between each band and the same band of the other spin at its k-point. A mean splitting is over a mesh of 1,009 k-points that is skewed to keep off the planes where symmetry allows no splitting. The largest splitting found in the top 1 eV of the filled states is 0.49 eV, between −1.32 and −0.83 eV from the Fermi level, at a point near k = (0.24, 0.23, 0.27). Bands are paired in order of energy, which understates a splitting where they cross. By BoltzTraP2, at 300 K and with one relaxation time for both spins, a current is polarised by up to 7%, one way along [1 1 0] and the other way along [1 −1 0]. Here k is in the reciprocal axes of the conventional cell."]}, "run_times": {"this_property": ["r²SCAN single point with band energies, 2 runs (18 atoms, 352 k-points, bands at 252 k-points, spin-polarised): 41 to 74 s each on 16 vCPUs.", "BoltzTraP2, band interpolation and Boltzmann transport for one spin (18 atoms, 11 bands, 147 irreducible k-points): 2 s on 16 vCPUs (AMD EPYC).", "r²SCAN single point, 6 runs (spin-polarised): from 11 s (18 atoms, 192 k-points) to 34 s (36 atoms, 96 k-points) on 16 vCPUs (AMD EPYC), summing to 2.4 min.", "Together these used 70 vCPU-minutes."]}}